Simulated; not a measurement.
{"formula": "YScSe3", "space_group": "Pnma", "property": "effective masses", "method": {"name": "r²SCAN without spin–orbit coupling or phonons, as the bare bands' conductivity masses, averaged over each edge's carriers at 300 K", "program": "The DFT code and BoltzTraP2 26.3.1", "known_error": "In our tests against HSE06 with spin–orbit coupling, r²SCAN's mean masses were 8% off for the electrons of 12 semiconductors and 13% off for the holes of nine, which were mostly too light."}, "notes": ["A carrier's mass is the harmonic mean over directions.", "The distance to the next band is the least at one k-point, among the states within 0.1 eV of the edge.", "Coordinates of k are in the reciprocal axes of the conventional cell.", "The remaining notes are on the crystal's structure and ground state.", "The gap in r²SCAN is typically 20 to 30% too narrow, by our tests."], "values": {"electron_mass_mₑ": 1.3, "electron_masses_by_direction_mₑ": {"along c": 0.86, "along b": 1.3, "along a": 2.3}, "electron_density_of_states_mass_mₑ": 2.2, "effective_density_of_conduction_states_at_300_K_per_cm3": 8.2e+19, "conduction_bottom_at": "zone-boundary point k = (0.5, 0, 0.5)", "distance_to_the_next_conduction_band_eV": 0.0, "hole_mass_mₑ": 0.52, "hole_masses_by_direction_mₑ": {"along b": 0.24, "along c": 1.1, "along a": 1.7}, "hole_density_of_states_mass_mₑ": 0.7, "effective_density_of_valence_states_at_300_K_per_cm3": 1.5e+19, "valence_top_at": "Γ", "distance_to_the_next_valence_band_eV": 0.1}, "structure": {"cell": {"a": 7.321, "b": 9.966, "c": 6.662}, "sites": [["Y", "4c", 0.1065, 0.25, 0.4559], ["Sc", "4a", 0, 0, 0], ["Se", "4c", 0.4541, 0.25, 0.6476], ["Se", "8d", 0.1824, 0.5712, 0.6731]], "relaxed_in": "r²SCAN", "starting_structure": "a calculated one from the Alexandria database"}, "ground_state": {"method": "r²SCAN", "program": "dft", "energy_above_hull_meV_per_atom": 22, "magnetic_order": "none"}, "notes_on_the_results": {"notes": ["Two bands meet at the conduction bottom, to within 5 meV."]}, "run_times": {"this_property": ["r²SCAN single point with band energies, 6 runs (20 atoms, 24 k-points): from 11 s (bands at 30 k-points) to 54 s (bands at 320 k-points) on 16 vCPUs (AMD EPYC), summing to 3.7 min.", "BoltzTraP2, band interpolation and Boltzmann transport (20 atoms, 8 bands, 678 irreducible k-points): 11 s on 4 vCPUs (Intel Xeon).", "Together these used 60 vCPU-minutes."]}}